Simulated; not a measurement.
{"material": "amorphous Lu₀.₆Ga₀.₄O₁.₅ on 4H-SiC", "family": "amorphous insulators on GaN and silicon carbide", "design": {"channel": "4H-SiC", "host": "Lu", "guest": "Ga", "share": 0.4, "nitrogen": 0}, "what": "one cell of amorphous Lu₀.₆Ga₀.₄O₁.₅", "formula": "Ga17Lu25O63", "method": "Quenched from the melt with the learned potential PET-MAD, which also gave the vibrations, and relaxed with its cell in r²SCAN (our DFT code). The gap with vibrations is from one snapshot, so its difference from the gap at rest is noisy. A gap is at Γ. It passes over one filled level for every 20 anions, and up to as many empty ones that are spread over fewer than ten atoms. The optical permittivity is from r²SCAN in VASP.", "check_against_measurements": {"summary": "Barriers for holes were compared with 18 photoemission values from three groups, mostly of simple oxides on GaN. A change of insulator within one group's values was 0.63 eV off, against 1.03 eV for predicting no change, but among the metal oxides alone it was hardly better than predicting no change. Barriers for electrons failed the same check (1.6 eV off, no better than no change), and oxynitrides, the interface's own dipole and the other properties are unchecked.", "properties": {"barrier for holes": {"bar": "missed, with an error in a change of 0.63 eV, where 0.5 was allowed and predicting no change gives 1.03", "least_change_taken_as_resolved": "0.65 eV"}}, "failed": {"barrier for electrons": "an error in a change of 1.63 eV, against a bar of 0.50 and 1.60 for predicting no change"}}, "known_limit": "Against 12 measured cases on GaN and SiC, ten of this method's conduction edges were within about 0.8 eV, as often high as low. MgO's was about 3 eV too low, and that of an oxide of Al and Ti 1.5 eV too high. So a change in the barrier for electrons between insulators was no better than predicting none.", "caveats": ["By our own rule, a cell is partly crystallised if its cations' strongest Bragg peak is over half a perfect crystal's. Glassy ones have 0.15 to 0.4 of it, and some lie between.", "The hybrid's gaps of these glasses can miss those of real films by about 2 eV either way. Silica's is 9.9 eV against a measured 8.9 (Afanas'ev and Stesmans, 2000), and MgO's barriers on GaN are 2.3 eV for holes and 0.1 for electrons, against a measured 1.2 and 2.8 (Supardan and colleagues, 2019)."], "quench_ps": 14.4, "partly_crystallised": false, "density_g_cm3": 7.866, "optical_permittivity_zz": 3.598, "gap_ev": {"r2scan": 3.332, "hse06": 4.484, "dielectric_dependent_pbe0": 5.487, "dielectric_dependent_pbe0_with_vibrations": 5.3}, "cations": {"Ga": {"anions_around": 4.412, "median_bond_angstrom": 1.878}, "Lu": {"anions_around": 6.24, "median_bond_angstrom": 2.238}}, "largest_force_left_ev_angstrom": 0.031, "structure_from_learned_potential": {"lattice_angstrom": [[11.133, 0.0, 0.0], [0.0, 11.133, 0.0], [0.0, 0.0, 11.133]], "sites_fractional": [["O", 0.6845, 0.1945, 0.8831], ["O", 0.9311, 0.4708, 0.4389], ["O", 0.3814, 0.8067, 0.4389], ["O", 0.9995, 0.9523, 0.3889], ["O", 0.6324, 0.7815, 0.9133], ["O", 0.4195, 0.2315, 0.8769], ["Lu", 0.7697, 0.5439, 0.3485], ["Lu", 0.2496, 0.2136, 0.9519], ["Lu", 0.2153, 0.9534, 0.1036], ["O", 0.5786, 0.9803, 0.3257], ["Lu", 0.0755, 0.6112, 0.4577], ["O", 0.0214, 0.9173, 0.1343], ["O", 0.5864, 0.4734, 0.3794], ["Lu", 0.0904, 0.0182, 0.7728], ["Lu", 0.4683, 0.4509, 0.2185], ["O", 0.8062, 0.8942, 0.2357], ["Ga", 0.1814, 0.4514, 0.1728], ["Lu", 0.0914, 0.3802, 0.7542], ["O", 0.1729, 0.4806, 0.5836], ["O", 0.964, 0.6377, 0.6177], ["Ga", 0.6477, 0.8424, 0.2765], ["Ga", 0.9891, 0.0567, 0.2551], ["Lu", 0.8008, 0.9268, 0.7614], ["O", 0.0749, 0.3261, 0.2001], ["O", 0.7843, 0.3652, 0.2549], ["O", 0.5713, 0.4445, 0.7592], ["Ga", 0.8678, 0.9054, 0.0731], ["O", 0.9237, 0.1368, 0.1157], ["O", 0.3711, 0.3265, 0.3237], ["O", 0.1784, 0.4891, 0.3397], ["Ga", 0.7107, 0.6884, 0.036], ["O", 0.6654, 0.2016, 0.4414], ["O", 0.6793, 0.0398, 0.6576], ["O", 0.9204, 0.0672, 0.7152], ["Lu", 0.8284, 0.1554, 0.5756], ["O", 0.6748, 0.7197, 0.3841], ["Ga", 0.0978, 0.7224, 0.7009], ["O", 0.1818, 0.202, 0.7539], ["O", 0.7698, 0.7303, 0.7408], ["Ga", 0.7361, 0.4253, 0.1049], ["O", 0.3491, 0.0666, 0.4253], ["O", 0.8986, 0.1652, 0.3647], ["O", 0.755, 0.5796, 0.159], ["Lu", 0.5956, 0.643, 0.788], ["Lu", 0.5793, 0.3675, 0.5556], ["Ga", 0.7458, 0.2104, 0.2971], ["Ga", 0.2818, 0.4076, 0.449], ["O", 0.402, 0.4889, 0.5433], ["O", 0.8781, 0.7442, 0.0246], ["O", 0.6765, 0.1493, 0.1574], ["Lu", 0.3522, 0.8305, 0.6275], ["O", 0.9383, 0.6923, 0.3364], ["Ga", 0.2906, 0.1752, 0.3097], ["Lu", 0.1854, 0.9285, 0.4283], ["O", 0.1553, 0.0741, 0.2752], ["O", 0.4748, 0.2201, 0.6007], ["O", 0.286, 0.4475, 0.8092], ["O", 0.0039, 0.8341, 0.7838], ["O", 0.4937, 0.9931, 0.9704], ["O", 0.5029, 0.7095, 0.6353], ["O", 0.7373, 0.5539, 0.9219], ["O", 0.2712, 0.6933, 0.7398], ["Lu", 0.2411, 0.611, 0.9384], ["Ga", 0.3461, 0.7703, 0.2785], ["O", 0.6006, 0.7724, 0.1375], ["O", 0.8192, 0.8543, 0.5346], ["O", 0.7385, 0.5504, 0.5574], ["O", 0.801, 0.9923, 0.9555], ["Lu", 0.4615, 0.8046, 0.0056], ["O", 0.4319, 0.9973, 0.6697], ["Ga", 0.8795, 0.8442, 0.3833], ["Lu", 0.5031, 0.0541, 0.1516], ["O", 0.1814, 0.791, 0.276], ["Lu", 0.904, 0.6371, 0.8463], ["O", 0.1111, 0.5747, 0.0904], ["O", 0.9759, 0.2957, 0.5883], ["O", 0.2029, 0.2568, 0.4612], ["Lu", 0.7385, 0.371, 0.83], ["Lu", 0.0323, 0.7228, 0.1687], ["O", 0.9021, 0.4514, 0.7645], ["O", 0.7467, 0.318, 0.6396], ["Ga", 0.7699, 0.1492, 0.0177], ["O", 0.8343, 0.3275, 0.0096], ["Lu", 0.4545, 0.4162, 0.9129], ["O", 0.4131, 0.6229, 0.2749], ["O", 0.392, 0.8923, 0.1772], ["O", 0.0862, 0.5926, 0.823], ["O", 0.4443, 0.6193, 0.921], ["O", 0.5775, 0.4016, 0.0678], ["Lu", 0.0272, 0.3114, 0.3969], ["Ga", 0.9874, 0.2844, 0.0666], ["Lu", 0.5333, 0.0957, 0.8097], ["Ga", 0.8705, 0.4354, 0.598], ["O", 0.3174, 0.4329, 0.077], ["Ga", 0.8093, 0.6994, 0.5852], ["Lu", 0.5438, 0.0568, 0.505], ["O", 0.1958, 0.9809, 0.6172], ["O", 0.1602, 0.7608, 0.544], ["O", 0.0874, 0.3209, 0.9446], ["Lu", 0.5097, 0.645, 0.453], ["Ga", 0.3041, 0.5402, 0.6734], ["O", 0.1731, 0.044, 0.946], ["Lu", 0.2967, 0.1487, 0.6079], ["O", 0.3349, 0.1437, 0.1434], ["O", 0.2558, 0.7877, 0.0084]]}, "structure_after_r2scan": {"lattice_angstrom": [[11.39, 0.058, -0.12], [0.058, 11.22, -0.078], [-0.12, -0.078, 10.852]], "sites_fractional": [["O", 0.6837, 0.1989, 0.8828], ["O", 0.9305, 0.4688, 0.4366], ["O", 0.3755, 0.8037, 0.4405], ["O", 0.0041, 0.9573, 0.3895], ["O", 0.6295, 0.7732, 0.9171], ["O", 0.4165, 0.2271, 0.8734], ["Lu", 0.7648, 0.5388, 0.3519], ["Lu", 0.252, 0.2172, 0.9568], ["Lu", 0.2156, 0.952, 0.103], ["O", 0.5811, 0.974, 0.3307], ["Lu", 0.0713, 0.6078, 0.459], ["O", 0.0179, 0.9197, 0.129], ["O", 0.5826, 0.4752, 0.3812], ["Lu", 0.0913, 0.0237, 0.7707], ["Lu", 0.4632, 0.4485, 0.2185], ["O", 0.8062, 0.8929, 0.238], ["Ga", 0.1781, 0.4513, 0.1697], ["Lu", 0.0919, 0.3775, 0.7519], ["O", 0.1694, 0.4788, 0.5836], ["O", 0.9597, 0.6416, 0.6196], ["Ga", 0.6545, 0.8382, 0.2843], ["Ga", 0.9904, 0.0581, 0.2513], ["Lu", 0.8101, 0.9278, 0.7521], ["O", 0.0689, 0.3333, 0.2014], ["O", 0.7732, 0.3634, 0.2576], ["O", 0.5722, 0.4403, 0.7558], ["Ga", 0.8641, 0.9029, 0.0716], ["O", 0.9227, 0.1398, 0.1119], ["O", 0.3716, 0.3244, 0.3269], ["O", 0.1825, 0.4942, 0.3386], ["Ga", 0.7124, 0.6855, 0.0386], ["O", 0.6616, 0.1988, 0.4396], ["O", 0.6826, 0.0414, 0.6564], ["O", 0.9216, 0.072, 0.7141], ["Lu", 0.8269, 0.158, 0.5728], ["O", 0.6753, 0.7163, 0.3964], ["Ga", 0.0956, 0.7271, 0.7023], ["O", 0.1816, 0.204, 0.7521], ["O", 0.7687, 0.7334, 0.7408], ["Ga", 0.7315, 0.425, 0.1029], ["O", 0.3477, 0.0645, 0.4253], ["O", 0.8965, 0.1664, 0.3644], ["O", 0.758, 0.5773, 0.1605], ["Lu", 0.5982, 0.6385, 0.786], ["Lu", 0.5762, 0.3648, 0.554], ["Ga", 0.7439, 0.2091, 0.2966], ["Ga", 0.28, 0.4074, 0.4487], ["O", 0.3976, 0.4919, 0.5436], ["O", 0.8759, 0.7422, 0.0243], ["O", 0.6758, 0.1422, 0.1561], ["Lu", 0.3527, 0.8308, 0.6328], ["O", 0.9425, 0.6961, 0.3351], ["Ga", 0.2889, 0.1756, 0.3117], ["Lu", 0.1868, 0.9302, 0.4276], ["O", 0.1524, 0.0791, 0.2736], ["O", 0.4766, 0.2198, 0.6009], ["O", 0.2834, 0.4464, 0.8094], ["O", 0.0063, 0.8433, 0.782], ["O", 0.5002, 0.989, 0.9736], ["O", 0.5019, 0.7122, 0.6374], ["O", 0.7401, 0.5512, 0.9186], ["O", 0.2703, 0.6928, 0.7391], ["Lu", 0.244, 0.612, 0.9391], ["Ga", 0.3432, 0.7696, 0.2742], ["O", 0.6026, 0.7664, 0.1441], ["O", 0.8265, 0.8571, 0.5359], ["O", 0.7419, 0.5501, 0.5627], ["O", 0.7981, 0.9908, 0.9516], ["Lu", 0.4644, 0.8008, 0.0068], ["O", 0.4371, 0.9965, 0.6717], ["Ga", 0.8904, 0.8483, 0.3848], ["Lu", 0.5018, 0.0504, 0.158], ["O", 0.1834, 0.8004, 0.266], ["Lu", 0.9036, 0.6348, 0.8428], ["O", 0.1158, 0.5798, 0.0898], ["O", 0.9754, 0.2956, 0.5914], ["O", 0.2047, 0.2574, 0.4624], ["Lu", 0.7412, 0.3712, 0.8272], ["Lu", 0.032, 0.7256, 0.1663], ["O", 0.9063, 0.4497, 0.7682], ["O", 0.7485, 0.3214, 0.6335], ["Ga", 0.7699, 0.147, 0.0173], ["O", 0.8329, 0.3289, 0.0103], ["Lu", 0.4545, 0.4129, 0.9054], ["O", 0.4114, 0.6236, 0.2687], ["O", 0.3931, 0.8923, 0.178], ["O", 0.0862, 0.6016, 0.8248], ["O", 0.4449, 0.6138, 0.9187], ["O", 0.5747, 0.4039, 0.0674], ["Lu", 0.0276, 0.3072, 0.4003], ["Ga", 0.9843, 0.286, 0.0639], ["Lu", 0.5371, 0.0936, 0.8159], ["Ga", 0.8709, 0.4363, 0.5982], ["O", 0.3127, 0.4248, 0.0764], ["Ga", 0.8058, 0.7019, 0.5807], ["Lu", 0.545, 0.0563, 0.5081], ["O", 0.2046, 0.9812, 0.6214], ["O", 0.1522, 0.7622, 0.5415], ["O", 0.087, 0.3208, 0.9458], ["Lu", 0.5064, 0.6461, 0.4529], ["Ga", 0.2994, 0.5408, 0.6732], ["O", 0.1746, 0.049, 0.9469], ["Lu", 0.3038, 0.1482, 0.6143], ["O", 0.3345, 0.1408, 0.144], ["O", 0.2632, 0.7894, 0.0028]]}, "run_times": ["r²SCAN and HSE06 on the channel's crystal in our DFT code (8 atoms): 8 s on 16 vCPUs (Intel Xeon).", "melt, quench and vibrations of the glass with PET-MAD, 6 runs (105 atoms): 1,722 to 3,261 s each on 4 vCPUs (AMD EPYC).", "r²SCAN relaxation of the glass in our DFT code, 6 runs (105 atoms): 235 to 914 s each on 16 vCPUs (Intel Xeon).", "levels of the glass in our DFT code, once with HSE06 and twice with dielectric-dependent PBE0, 6 runs (105 atoms): 415 to 1,125 s each on 16 vCPUs (AMD EPYC, Intel Xeon).", "melt and quench of the insulator on the channel with PET-MAD, 10 runs (280 atoms): 706 to 1,774 s each on 16 vCPUs (AMD EPYC, Intel Xeon).", "r²SCAN relaxation of the stack in our DFT code, 10 runs (376 atoms): 276 to 804 s each on 16 vCPUs (Intel Xeon)."]}